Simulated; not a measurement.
{"reaction": "[Al(H₂O)₆]³⁺ + C₃H₆NO₂⁻ ⇌ [Al(C₃H₇NO₂)(OH)(H₂O)₄]²⁺ + H₂O", "what": "Binding of C₃H₆NO₂⁻, to give Al(III) with 1 × L-alaninate, at a net charge of +2", "ligand": {"name": "L-alaninate", "as_a_neutral_molecule": "C₃H₇NO₂", "SMILES_without_its_movable_protons,_and_with_its_donors_numbered": "[NH2:1][C@@H](C)C([O-:2])=[O:3]"}, "about": "An equilibrium in water at 25 °C and infinite dilution, of the sort that decides what wet etches, cleans and polishes dissolve and keep in solution. A complex here has one central atom, and is given in its lowest form found, with whatever number of bound waters that has. Ions and ligands are crossed to fill series, so many of these species would really precipitate, polymerise or react further, or form too slowly to be seen, and none of that is considered.", "series": ["Binding of C₃H₆NO₂⁻, to give M(III) with 1 × L-alaninate, at a net charge of +2", "Binding of L, with a charge of −1, to give Al(III) with 1 × L, at a net charge of +2", "Binding of C₃H₆NO₂⁻, to give Al(III) with n × L-alaninate, at a net charge of +3 − n"], "method": {"solvent": "There are two models of the water, both inside a continuum. The fuller one gives each solute 12 explicit outer waters, beyond any that are bound to its centre. The other has no outer waters. The continuum has no hydrogen bonds, and hydrates small or highly charged ions too weakly, so without outer waters a reaction that neutralises charge is often too favourable by many powers of ten.", "structures": "The learned potential OrbMol-v2, with a cheap continuum and corrections from DFT, searched the number of bound waters, the donors, the protons' places, the shape and the conformation. The lowest forms were then relaxed in B3LYP-D4 by PySCF, in C-PCM water with SMD's radii, with def2-SVP on H to F, def2-TZVP on heavier atoms (less the main groups' f functions), and diffuse functions on N, chalcogens and halogens. They were ranked by their free energy in ωB97M-V, the main method, less 8 kJ/mol for each bound water, which is our estimate of its gain from outer waters. The lowest was given outer waters, as were any close second and any likely form with one or two more bound waters, which may last only among outer ones. The lowest of those was then taken, by that method and the potential's vibrations, or by DFT's own where those were in doubt. It's used in every method. The model with no outer waters uses the form from which that cluster was begun, which needn't be its own lowest. Except under its clusters, a species is described below as it is with no outer waters.", "outer_waters": "The learned potential searched about 250 arrangements of the outer waters on that form, and B3LYP-D4 relaxed the whole of the likeliest cluster in which the solute keeps its protons and ligands. Its vibrations are from one-sided differences of DFT's forces, less the potential's estimate of their anharmonic error. A solute X has the chemical potential of X(H₂O)₁₂, less that of (H₂O)₁₂ at a twelfth of the liquid's concentration. One minimum so stands for the liquid's many arrangements. Bound waters may come off as it relaxes, which leaves more than 12 outer ones, and those further ones are subtracted at water's own chemical potential. The solute's conformation isn't searched again among the waters, so it may keep an inner hydrogen bond that they would really open. A free ligand, or an ion with only water's ligands, usually has the mean of two or three independent searches. Any CCSD(T) value with outer waters is ωB97M-V's, plus what CCSD(T) changes in the reaction without them, in which each proton is for this counted as H₃O⁺ less H₂O. There is none if a species has another form among the waters.", "free_energies": "All methods share the terms for nuclear motion: a rigid rotor with B3LYP-D4's unscaled harmonic vibrations, from differences of its forces, with Grimme's free-rotor entropy for modes under about 100 cm⁻¹. Small imaginary wavenumbers, which waters' nearly free turns often give, count as real. The terms include the spin's multiplicity and the symmetry number, which for a complex and its clusters is that of its donors on the nearest ideal polyhedron, halved if it's chiral and its ligand isn't. A linear complex has the whole molecule's, if that is larger. Other forms, conformers and orbital degeneracy aren't counted. Solutes are at 1 mol/L, and water is the pure liquid.", "energies": "Final energies are single points by PySCF, in the def2-TZVPD basis with density fitting, in SMD's continuum of water at 25 °C, with SMD18's radii for Br and I and at least 2 Å for each metal. Elements past Kr have def2's scalar-relativistic core potentials, and there is no other relativity, no spin–orbit coupling and no counterpoise correction. The second continuum is C-PCM, with 1.2 times the van der Waals radii (1.32 Å for H, and at least 2.4 Å for metals) and no surface tensions. The values in a vacuum are on the same structures. There most ions with two or more negative charges don't bind their last electrons, which only the basis holds in. CCSD(T) is a composite estimate of its basis limit in a vacuum, with ωB97M-V's solvation energy added: Hartree–Fock in quadruple zeta, MP2's correlation extrapolated from triple and quadruple zeta (both by PySCF), and Psi4's DLPNO-CCSD(T) less its local MP2 in triple zeta, with its normal cut-offs, but for a tight one on pairs and looser ones on triples. The bases are jun-cc-pV(n+d)Z for H, B to F and Al to Cl, cc-pwCVnZ for the d block, and aug-cc-pwCVnZ less its highest diffuse shell for the heavier p block, with core potentials from Cu on. The d block's outer cores and the heavier p block's d shells are correlated, and other cores are frozen. On 14 small reactions of ours, the local approximation was 0.014 eV (0.6% of their mean size) from canonical CCSD(T) on average, and at most 0.04 eV (3%), and bound every complex a little too weakly.", "water": "With outer waters, a water molecule's chemical potential is the step from (H₂O)₁₂ to (H₂O)₁₃, by the means of about 16 searches of each. Without them, it's that of one molecule in the continuum, at 55.34 mol/L.", "properties": "Charges, spins and Wiberg's bond orders are of ωB97M-V's orbitals in SMD, in intrinsic atomic orbitals that are built on the free atoms' Hartree–Fock orbitals. The frontier levels are that calculation's too, where the lowest empty one is often a diffuse state, and the dipole is about the centre of mass.", "tests": "Of 464 species that were searched again with twice the starts, 13 came out over 14 kJ/mol lower with outer waters, which is 2.5 powers of ten in a constant, and 13 as much higher. The largest fall was 25 kJ/mol. Of 925 searches of outer waters on ions that had several, 1 ended over 25 kJ/mol above their middle one, or the lower of two. Such a stray is left out, but wouldn't be noticed in a complex with a ligand, which nearly always has only one. In 189 reactions with no outer waters, ωB97M-V/def2-QZVPPD was 2.9 kJ/mol from the main method on average (4.2% of their free energies' mean size). In 189 reactions with no outer waters, ωB97M-V by Psi4 was 0.9 kJ/mol from the main method on average (1.3% of their free energies' mean size).", "runs": "The runs below include those on rival forms, whose warnings needn't apply to the forms that are used."}, "results": [{"model": "with 12 outer waters", "equation": "[Al(H₂O)₆]³⁺ + C₃H₆NO₂⁻ ⇌ [Al(C₃H₇NO₂)(OH)(H₂O)₄]²⁺ + H₂O", "known_error": "Against 553 binding constants that were measured, or follow from measured constants, ωB97M-V's values with 12 outer waters were 2.5 powers of ten off on average (50% of their mean size), with a mean error of +1.8. The other methods' average misses were: PBE0-D3(BJ) 3.3, r²SCAN-D4 2.9, CCSD(T) 2.5 (on 131). Between like-charged cases that differ only in the ion or the ligand, the 2741 changes were off by 67% of their measured mean size, and 92% of the 1754 of a power of ten or more had the right sign. Within one oxidation state, the 2708 changes were off by 67% of their measured mean size, and 92% of the 1736 of a power of ten or more had the right sign. The check of ωB97M-V, whose marks were 2 powers of ten, 50% and 85%, was missed. For the 172 with a ligand that we class, like this one, as binding by two donors, the mean error was +2.3, with a standard deviation of 1.8. For the 51 with this case's charges, the mean error was +0.3, with a standard deviation of 2.1. For the 10 with this ion, the mean error was +3.8, with a standard deviation of 4.7. For the 2 with this ligand, the mean error was +3.1.", "scatter": "Independent searches of one solute's outer waters scatter by about 6 kJ/mol, which here is a standard deviation of about 1.3 in the value.", "log₁₀ K of binding": {"ωB97M-V": 6.3, "PBE0-D3(BJ)": 7.5, "r²SCAN-D4": 6.8, "CCSD(T)": 6.5}, "agreement": "The 4 methods agree in sign, and span 1.2, or 19% of ωB97M-V's value. They share the structures and the model of the water, whose errors aren't in that spread."}, {"model": "with no outer waters", "equation": "[Al(H₂O)₆]³⁺ + C₃H₆NO₂⁻ ⇌ [Al(C₃H₇NO₂)(OH)(H₂O)₄]²⁺ + H₂O", "known_error": "Against 553 binding constants that were measured, or follow from measured constants, ωB97M-V's values with no outer waters were 9.3 powers of ten off on average (185% of their mean size), with a mean error of +9.3. The other methods' average misses were: PBE0-D3(BJ) 10.0, r²SCAN-D4 10.1, LC-ωPBE-D3(BJ) 10.4, CCSD(T) 9.1 (on 188). Between like-charged cases that differ only in the ion or the ligand, the 2741 changes were off by 121% of their measured mean size, and 93% of the 1754 of a power of ten or more had the right sign. Within one oxidation state, the 2708 changes were off by 120% of their measured mean size, and 93% of the 1736 of a power of ten or more had the right sign. The check of ωB97M-V, whose marks were 2 powers of ten, 50% and 85%, was missed. For the 172 with a ligand that we class, like this one, as binding by two donors, the mean error was +9.8, with a standard deviation of 4.6. For the 51 with this case's charges, the mean error was +10.5, with a standard deviation of 5.4. For the 10 with this ion, the mean error was +20.4, with a standard deviation of 11.9. For the 2 with this ligand, the mean error was +9.5.", "log₁₀ K of binding": {"ωB97M-V": 19.3, "PBE0-D3(BJ)": 20.3, "r²SCAN-D4": 20.3, "LC-ωPBE-D3(BJ)": 20.1, "CCSD(T)": 19.5}, "agreement": "The 5 methods agree in sign, and span 1.0, or 5% of ωB97M-V's value. They share the structures and the model of the water, whose errors aren't in that spread.", "in_another_continuum": {"ωB97M-V in C-PCM": 30.5}}], "free_energy's_parts_kJ_per_mol": {"ωB97M-V energy in a vacuum": -1480.5, "ωB97M-V SMD solvation": 1349.0, "B3LYP-D4 nuclear motion, with spin and symmetry": 21.4, "total with no outer waters": -110.0, "ωB97M-V change to the model with outer waters": 74.2, "total with 12 outer waters": -35.9}, "species": [{"species": "[Al(H₂O)₆]³⁺", "spin": "singlet", "coordination_number": 6, "shape": "octahedral", "bonds_to_the_centre": [{"donor": "H₂O", "B3LYP-D4_lengths_Å": [1.901, 1.901, 1.902, 1.902, 1.902, 1.903], "ωB97M-V_bond_orders": [0.38, 0.38, 0.38, 0.38, 0.37, 0.38]}], "ωB97M-V_charges_e": {"Al": 1.6, "H₂O, on average": 0.23}, "most_positive_proton": {"on": "O", "ωB97M-V_charge_e": 0.462, "B3LYP-D4_bond_length_Å": 0.973}, "ωB97M-V_levels_eV": {"highest filled": -13.354, "lowest empty": 0.156}, "ωB97M-V_dipole_D": 2.11, "ωB97M-V_SMD_solvation_energy_kJ_per_mol": -1971.8, "CCSD_T1_diagnostic": 0.008, "B3LYP-D4_zero_point_energy_kJ_per_mol": 400.5, "B3LYP-D4_symmetric_stretch_of_the_bonds_to_the_centre_cm⁻¹": 475, "symmetry_number": 24, "searched": {"relaxations by the learned potential": 264, "constitutions ranked by DFT": 7, "forms that DFT began to relax": 2}, "its_clusters_with_outer_waters": [{"hydrogen_bonds_given_to_the_outer_waters": 12, "hydrogen_bonds_taken_from_them": 1, "ωB97M-V_charge_on_them_e": 1.05, "B3LYP-D4_bonds_to_the_centre_Å": {"H₂O": [1.897, 1.899, 1.904, 1.906, 1.91, 1.936]}, "ωB97M-V_chemical_potential_less_that_with_no_outer_waters_kJ_per_mol": -100.9}, {"hydrogen_bonds_given_to_the_outer_waters": 12, "hydrogen_bonds_taken_from_them": 1, "ωB97M-V_charge_on_them_e": 1.06, "B3LYP-D4_bonds_to_the_centre_Å": {"H₂O": [1.897, 1.903, 1.908, 1.912, 1.913, 1.917]}, "ωB97M-V_chemical_potential_less_that_with_no_outer_waters_kJ_per_mol": -102.1}, {"hydrogen_bonds_given_to_the_outer_waters": 12, "hydrogen_bonds_taken_from_them": 1, "ωB97M-V_charge_on_them_e": 1.04, "B3LYP-D4_bonds_to_the_centre_Å": {"H₂O": [1.903, 1.906, 1.907, 1.907, 1.916, 1.925]}, "ωB97M-V_chemical_potential_less_that_with_no_outer_waters_kJ_per_mol": -100.4}]}, {"species": "C₃H₆NO₂⁻", "spin": "singlet", "most_positive_proton": {"on": "N", "ωB97M-V_charge_e": 0.291, "B3LYP-D4_bond_length_Å": 1.022}, "ωB97M-V_most_negative_donor's_charge_e": -0.79, "ωB97M-V_levels_eV": {"highest filled": -9.095, "lowest empty": 1.22}, "ωB97M-V_dipole_D": 9.44, "ωB97M-V_SMD_solvation_energy_kJ_per_mol": -305.9, "CCSD_T1_diagnostic": 0.0151, "B3LYP-D4_zero_point_energy_kJ_per_mol": 247.6, "symmetry_number": 1, "searched": {"relaxations by the learned potential": 176, "constitutions ranked by DFT": 1, "forms that DFT began to relax": 3}, "its_clusters_with_outer_waters": [{"hydrogen_bonds_given_to_the_outer_waters": 0, "hydrogen_bonds_taken_from_them": 6, "ωB97M-V_charge_on_them_e": -0.46, "ωB97M-V_chemical_potential_less_that_with_no_outer_waters_kJ_per_mol": -16.1}, {"hydrogen_bonds_given_to_the_outer_waters": 0, "hydrogen_bonds_taken_from_them": 7, "ωB97M-V_charge_on_them_e": -0.47, "ωB97M-V_chemical_potential_less_that_with_no_outer_waters_kJ_per_mol": -20.1}, {"hydrogen_bonds_given_to_the_outer_waters": 0, "hydrogen_bonds_taken_from_them": 5, "ωB97M-V_charge_on_them_e": -0.43, "ωB97M-V_chemical_potential_less_that_with_no_outer_waters_kJ_per_mol": -13.7}]}, {"species": "[Al(C₃H₇NO₂)(OH)(H₂O)₄]²⁺", "spin": "singlet", "coordination_number": 6, "shape": "octahedral", "opposite_each_other": ["H₂O and H₂O", "H₂O and H₂O", "OH and carboxyl O of C₃H₇NO₂"], "bonds_to_the_centre": [{"donor": "carboxyl O of C₃H₇NO₂", "B3LYP-D4_lengths_Å": [1.893], "ωB97M-V_bond_orders": [0.4]}, {"donor": "OH", "B3LYP-D4_lengths_Å": [1.775], "ωB97M-V_bond_orders": [0.59]}, {"donor": "H₂O", "B3LYP-D4_lengths_Å": [1.938, 1.961, 1.961, 1.975], "ωB97M-V_bond_orders": [0.35, 0.34, 0.33, 0.33]}], "ωB97M-V_charges_e": {"Al": 1.5, "C₃H₇NO₂": 0.38, "H₂O, on average": 0.19, "OH": -0.62}, "the_ligands'_movable_protons_are_on": {"amine N": 1}, "most_positive_proton": {"on": "O", "ωB97M-V_charge_e": 0.449, "B3LYP-D4_bond_length_Å": 0.972}, "ωB97M-V_levels_eV": {"highest filled": -10.789, "lowest empty": 0.371}, "ωB97M-V_dipole_D": 14.17, "ωB97M-V_SMD_solvation_energy_kJ_per_mol": -897.8, "CCSD_T1_diagnostic": 0.0116, "B3LYP-D4_zero_point_energy_kJ_per_mol": 593.6, "symmetry_number": 4, "searched": {"relaxations by the learned potential": 220, "constitutions ranked by DFT": 25, "forms that DFT began to relax": 9}, "other_forms": [{"form": "[Al(C₃H₆NO₂)(H₂O)₄]²⁺", "spin": "singlet", "shape": "octahedral", "donors": {"amine N of C₃H₆NO₂": 1, "carboxyl O of C₃H₆NO₂": 1, "H₂O": 4}, "free_energy_above_it_with_no_outer_waters_kJ_per_mol": {"ωB97M-V": -3.6, "PBE0-D3(BJ)": -3.8, "r²SCAN-D4": 5.3, "LC-ωPBE-D3(BJ)": -8.7}}], "B3LYP-D4_harmonic_wavenumbers_cm⁻¹": "30i 30 45 65 101 131 145 152 162 187 203 210 211 217 226 245 251 265 277 286 305 313 344 363 375 387 391 426 439 469 486 548 639 644 663 684 687 705 745 769 847 926 968 984 994 1116 1126 1202 1318 1373 1385 1434 1441 1469 1488 1563 1568 1574 1581 1584 1586 1657 3046 3086 3110 3137 3159 3405 3488 3495 3738 3740 3744 3789 3809 3815 3819 3855", "B3LYP-D4_atoms_Å": "Al 0.000 0.000 0.000; N 1.434 0.151 4.163; C 2.291 1.122 3.414; C 3.762 0.743 3.551; C 1.842 1.192 1.956; O 0.912 0.382 1.614; O 2.401 2.008 1.206; H 1.534 -0.805 3.794; H 1.694 0.133 5.159; H 2.107 2.109 3.864; H 4.380 1.493 3.040; H 4.049 0.718 4.612; H 3.956 -0.243 3.100; O 1.380 -1.361 -0.379; O -0.884 -1.356 1.107; O -1.043 -0.335 -1.397; O -1.249 1.417 0.525; O 1.159 1.245 -0.928; H 1.734 1.744 -0.273; H -0.709 -0.970 -2.042; H 1.144 -2.295 -0.249; H -1.768 -1.658 0.841; H -1.336 1.676 1.458; H -0.877 -1.278 2.076; H 0.437 0.397 4.104; H -2.142 1.407 0.143; H 1.841 -1.307 -1.233; H 0.744 1.884 -1.530", "forms_compared_with_outer_waters": {"about": "Each is from its own search, and as DFT left it. Their free energies are by ωB97M-V and the learned potential's vibrations, and are unsure by about 10 kJ/mol. ", "forms": [{"form": "[Al(C₃H₇NO₂)(OH)(H₂O)₄]²⁺", "spin": "singlet", "shape": "octahedral", "donors": {"carboxyl O of C₃H₇NO₂": 1, "H₂O": 4, "OH": 1}, "the_ligands'_movable_protons_are_on": {"amine N": 1}, "free_energy_kJ_per_mol": 0}, {"form": "[Al(C₃H₆NO₂)(H₂O)₄]²⁺", "spin": "singlet", "shape": "octahedral", "donors": {"amine N of C₃H₆NO₂": 1, "carboxyl O of C₃H₆NO₂": 1, "H₂O": 4}, "free_energy_kJ_per_mol": 6}]}, "its_clusters_with_outer_waters": [{"hydrogen_bonds_given_to_the_outer_waters": 9, "hydrogen_bonds_taken_from_them": 5, "ωB97M-V_charge_on_them_e": 0.46, "B3LYP-D4_bonds_to_the_centre_Å": {"carboxyl O of C₃H₇NO₂": [1.886], "OH": [1.82], "H₂O": [1.9, 1.939, 1.962, 1.989]}, "ωB97M-V_chemical_potential_less_that_with_no_outer_waters_kJ_per_mol": -52.6}], "the_first_cluster's_B3LYP-D4_atoms_Å": "Al 0.000 0.000 0.000; N 1.919 -0.731 3.776; C 2.521 0.569 3.364; C 4.042 0.475 3.337; C 1.929 0.985 2.017; O 0.981 0.255 1.591; O 2.384 1.988 1.431; H 2.140 -1.480 3.074; H 2.281 -1.021 4.692; H 2.200 1.324 4.100; H 4.469 1.453 3.078; H 4.420 0.183 4.328; H 4.375 -0.265 2.593; O 1.266 -1.397 -0.454; O -0.972 -1.352 1.087; O -0.995 -0.297 -1.494; O -1.245 1.304 0.597; O 1.147 1.343 -0.854; H 1.681 1.804 -0.156; H -0.619 -0.956 -2.094; H 1.751 -1.819 0.312; H -1.892 -1.478 0.734; H -1.276 1.623 1.537; H -1.051 -1.076 2.043; H 0.880 -0.669 3.839; H -1.964 1.766 0.086; H 1.941 -1.160 -1.141; H 0.752 2.047 -1.448; O -1.186 2.234 3.108; H -0.562 2.961 2.829; H -1.998 2.677 3.397; O -3.192 -1.454 -0.438; H -3.864 -0.788 -0.225; H -2.515 -0.976 -0.986; O -1.003 4.625 -0.259; H -1.836 4.114 -0.257; H -0.527 4.253 -1.034; O -2.028 1.645 -2.944; H -1.651 0.851 -2.453; H -2.396 1.318 -3.778; O -0.031 -3.941 1.784; H -0.169 -4.592 1.080; H -0.432 -3.111 1.447; O -3.090 2.696 -0.708; H -4.021 2.503 -0.521; H -2.914 2.369 -1.626; O 4.720 -3.953 1.530; H 4.990 -4.170 0.623; H 5.457 -3.429 1.883; O 0.457 4.066 2.020; H 1.187 3.481 1.741; H -0.045 4.264 1.189; O -0.946 -0.476 3.638; H -1.051 0.500 3.555; H -1.585 -0.762 4.307; O 2.342 -2.579 1.688; H 3.184 -3.088 1.614; H 1.612 -3.237 1.778; O 0.091 3.204 -2.409; H 0.633 3.504 -3.154; H -0.685 2.723 -2.797; O 2.870 -0.354 -2.348; H 2.483 0.478 -2.008; H 3.817 -0.293 -2.148"}], "run_times": ["a search by a learned potential (OrbMol-v2, with a cheap continuum), with single points by B3LYP-D4 in C-PCM water in PySCF, 3 runs (3 to 22 atoms): 18 to 154 s each on 8 vCPUs (AMD EPYC).", "relaxation of the likeliest forms by B3LYP-D4 in C-PCM water, in PySCF, 2 runs (19 to 28 atoms): 181 to 790 s each on 8 vCPUs (AMD EPYC).", "a search by a learned potential (OrbMol-v2, with a cheap continuum), with single points and forces by B3LYP-D4 in C-PCM water in PySCF (22 atoms): 209 s on 8 vCPUs (AMD EPYC).", "relaxation of the likeliest forms by B3LYP-D4 in C-PCM water, in PySCF, 2 runs (3 to 12 atoms): 17 to 123 s each on 4 vCPUs (AMD EPYC).", "vibrations by B3LYP-D4 in C-PCM water, in PySCF, 2 runs (3 to 12 atoms): 5 to 163 s each on 4 vCPUs (AMD EPYC, Intel Xeon).", "def2-TZVPD single points in PySCF, in four functionals in SMD water, and in ωB97M-V also in C-PCM and a vacuum, 10 runs (3 to 28 atoms): 11 to 906 s each on 4 vCPUs (AMD EPYC, Intel Xeon).", "vibrations by B3LYP-D4 in C-PCM water, in PySCF, 3 runs (19 to 28 atoms): 289 to 765 s each on 16 vCPUs (AMD EPYC).", "a search of outer waters by a learned potential (OrbMol-v2, with a cheap continuum), 8 runs (48 to 64 atoms): 811 to 1,354 s each on 32 vCPUs (AMD EPYC).", "relaxation with outer waters by B3LYP-D4 in C-PCM water, in PySCF, 8 runs (48 to 64 atoms): 625 to 1,426 s each on 16 vCPUs (AMD EPYC).", "vibrations with outer waters by B3LYP-D4 in C-PCM water, in PySCF, 12 runs (48 to 64 atoms): 1,519 to 2,743 s each on 32 vCPUs (AMD EPYC, Intel Xeon).", "def2-TZVPD single points in PySCF, in three functionals in SMD water, 6 runs (48 to 55 atoms): 657 to 2,255 s each on 16 vCPUs (AMD EPYC, Intel Xeon).", "a search by a learned potential (OrbMol-v2, with a cheap continuum), with single points and forces by B3LYP-D4 in C-PCM water in PySCF (28 atoms): 527 s on 16 vCPUs (AMD EPYC).", "def2-TZVPD single points in PySCF, in three functionals in SMD water, 2 runs (61 to 64 atoms): 925 to 1,102 s each on 32 vCPUs (Intel Xeon)."]}